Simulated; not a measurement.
{"formula": "MgIrZnSi", "space_group": "P-6m2", "property": "optical response and colour of a metal", "method": {"name": "r²SCAN", "program": "dft", "known_error": "In our tests on 21 metals, its reflectance near 633 nm missed the measured one by 4 percentage points in the median, but by 19 to 28 in copper, TiN and AuAl₂, and in an earlier test by 38 in VN."}, "notes": ["The spectrum is that of independent particles, without local fields or spin–orbit coupling. The free electrons' damping isn't calculated, but taken as 0.1 eV. The transitions between bands are smeared by 0.1 eV, and their lifetimes, which would smooth peaks and dips, are left out.", "The lowest plasmon is taken as the first energy at which ε₁ rises through zero with an ε₂ under 2, or under 5 if that zero is sharp. The strongest peak of energy loss can lie far higher. Over 8 eV ε₁ often grazes zero, so the plasmon can be many eV wide, and another zero could have counted. Its energy hasn't been tested against measurement."], "values": {"unscreened_plasma_energy_of_free_electrons_eV": 5.42, "least_unscreened_plasma_energy_over_polarisations_eV": 1.32, "polarisation_of_plasmon_and_onset": "across c", "lowest_plasmon_eV": 18.19, "interband_onset_eV": null, "reflectance_percent": {"450 nm": 44, "550 nm": 48, "633 nm": 45, "650 nm": 45}, "permittivity_at_633_nm": {"ε1": 4.9, "ε2": 12}, "dip_in_reflectance": {"wavelength_nm": 470, "reflectance_percent": 43}, "interband_ε2": {"0.5 eV": 6.4, "0.75 eV": 9.5, "1 eV": 6.0, "1.25 eV": 6.8, "1.5 eV": 15, "2 eV": 12, "3 eV": 11, "5 eV": 9.8}, "colour_CIELAB": {"L*": 74, "a*": -2, "b*": 3, "C*": 4}, "sunlight_absorbed_by_an_opaque_piece_percent": 49, "daylight_through_a_10_nm_film_percent": 30, "width_of_hyperbolic_range_eV": 0.57, "absorption_of_a_small_sphere_in_water_um2_per_um3": {"400 to 700 nm": 14, "700 to 1350 nm": 5.2}, "mean_interband_ε2_from_800_to_2500_nm": 8.6}, "structure": {"cell": {"a": 4.102, "c": 8.519}, "sites": [["Mg", "2g", 0, 0, 0.3207], ["Ir", "1a", 0, 0, 0], ["Ir", "1d", "1/3", "2/3", 0.5], ["Zn", "2h", "1/3", "2/3", 0.1656], ["Si", "1e", "2/3", "1/3", 0], ["Si", "1f", "2/3", "1/3", 0.5]], "relaxed_in": "r²SCAN", "starting_structure": "a calculated one from the Open Quantum Materials Database"}, "ground_state": {"method": "r²SCAN", "program": "dft", "energy_above_hull_meV_per_atom": 0, "magnetic_order": "none"}, "notes_on_the_results": {"notes": ["A reflectance is a flat surface's at normal incidence, and the colour is that of its mirror reflection in daylight. They and ε are means over polarisations. The film is free-standing, and the sunlight is AM1.5G. The sphere is far smaller than the wavelength, and a value for a range is a mean over photon energy. The dip is the lowest clear local minimum from 390 to 750 nm, and its place is only rough.", "The crystal is so anisotropic that the film is calculated from the whole tensor of ε, and not from its mean. The film's value is the daylight that passes through flat grains which are much wider than the wavelength, averaged over all their orientations, for unpolarised light that falls face on. A single crystal 10 nm thick would pass 26 to 36%, depending on its orientation. A film whose grains are far smaller than its thickness would pass 31%, by Bruggeman's effective medium. We haven't tested either model of the grains against a measured film, and grains of a size between them can give a value outside both.", "The free electrons' plasma energy is 5.42 eV (6.6 across c and 1.3 along c). The plasmon is given for light polarised across c, where the crystal conducts best. That polarisation's ε₁ first rises through zero at 1.34 eV, but with an ε₂ of 16 that is too damped to count as a plasmon. The lowest zero that is sharp, or has little loss, is the plasmon at 18.19 eV.", "Up to 8 eV, the mean ε₂ of the transitions between bands has 5 peaks, of which the lowest in energy and the most prominent are 9.6 at 0.8 eV, 16 at 1.6 eV, 14 at 3.4 eV and 10 at 5.5 eV. For light polarised across c, the ε₂ of the transitions between bands is already over 1 at 0.3 eV, the lowest energy that is looked at, so no onset is given. A clear window, in which it stays under 1 just above the plasmon, is looked for only where the plasmon lies under 5 eV.", "At 633 nm, by axis, ε is −0.21 + 16i across c and 15 + 3.3i along c. Depending on the polarisation, it reflects 50% across c and 36% along c, a contrast of 14 points.", "Between 0.5 and 5 eV, a small sphere of it in water absorbs with its most prominent peak at 3.99 eV, where its cross-section for each volume is 42 μm² per μm³ and ε is 1.1 + 6.8i for the polarisation that absorbs most. The sphere's plasmon needs ε₁ near −3.5 and a small ε₂.", "From 0.59 eV to 1.16 eV the crystal is hyperbolic: ε₁ is negative for one polarisation and positive for another, and in both larger in size than ε₂. The loss matters least at 0.67 eV, where ε is −70 + 26i across c and 6.2 + 2.2i along c. Its lower end is set by the positive ε₁, and just beyond it ε is 3.0 + 3.5i along c. Its upper end is set by the negative ε₁, and just beyond it ε is −10 + 11i across c."]}, "run_times": {"this_property": ["r²SCAN single point with independent-particle optics (8 atoms, 605 k-points, 92 bands, k·p interpolation between the k-points): 63 s on 4 vCPUs (AMD EPYC)."]}}